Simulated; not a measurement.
{"formula": "SnTa2O6", "space_group": "C2/c", "property": "point defect", "of": {"defect": "interstitial O"}, "method": {"name": "r²SCAN supercell at one k-point, searched from several starting structures in PBEsol, corrected for its size, and set against HSE06's band edges", "program": "VASP 6.6.1, with our DFT code for the band edges and the permittivity, and pydefect 0.10.1 for the correction", "known_error": "This sort of defect wasn't checked systematically, but donors' levels deeper than 0.1 eV were 0.4 eV from measured ones on average, and anion vacancies' 0.6 eV; formation energies were 0.5 eV off for Schottky and Frenkel pairs, nearly all in halides, and a like calculation of neutral oxygen vacancies was 0.8 eV off."}, "notes": ["Charges from +2 to −2 were calculated, in a supercell of 72 atoms whose images lie 10.4 Å apart. There, at one mean-value k-point, away from Γ, VASP relaxed 16 defect structures with PBEsol, and then, with r²SCAN, the best at each charge that the defect held. A relaxation stops, often at its first step in the second functional, once it is predicted to gain under 4 meV more in the first or 8 meV in the second, and that gain is counted. One that runs out of steps may have up to 50 meV left. The size correction (after Kumagai and Oba) uses a static permittivity of 21 to 123 by axis.", "Only its likeliest places were calculated, so a lower one may have been missed. Only the nearest neighbours are listed, so longer bonds may be left out. In such a compound of Ta, HSE06's gap may be too wide as well as too narrow, and the levels' depths err with it. The edges' error also passes into the formation energies of charged states, and of those with a shallow or localised carrier.", "The remaining notes are on the crystal's structure and ground state.", "The gap in r²SCAN is typically 20 to 30% too narrow, by our tests."], "caution": "Some of these results are doubtful; see the notes after them.", "structure": {"cell": {"a": 17.264, "b": 4.87, "c": 5.556, "beta": 91.38}, "sites": [["Sn", "4e", 0, 0.2289, 0.25], ["Ta", "8f", 0.1699, 0.2434, 0.6635], ["O", "8f", 0.073, 0.08, 0.5945], ["O", "8f", 0.1442, 0.4594, 0.928], ["O", "8f", 0.2188, 0.062, 0.3515]], "relaxed_in": "r²SCAN", "starting_structure": "a calculated one from the Materials Project"}, "values": {"host_band_gap_eV": 3.03, "stable_charges": [0, -2], "further_charges_may_be_stable": true, "transition_levels": [{"charges": "0/-2", "above_valence_band_eV": 1.58, "below_conduction_band_eV": 1.45}], "formation_energy_with_fermi_level_at_valence_band_top_eV": {"0": 2.13, "-2": 5.29}, "formation_energy_with_fermi_level_in_mid_gap_eV": 2.13, "growth_for_these_energies": {"favours_the_defect": "most", "chemical_potentials_from_elements_at_0_K_eV": {"O": -2.55}, "in_equilibrium_with": ["solid SnO₂ from the Materials Project", "solid Ta₂O₅ (structure by analogy)"]}, "opposite_growth": {"chemical_potentials_from_elements_at_0_K_eV": {"O": -3.06}, "in_equilibrium_with": ["elemental Sn", "solid Ta₂O₅ (structure by analogy)"], "adds_to_formation_energy_eV": 0.51}}, "ground_state": {"method": "r²SCAN", "program": "our DFT code", "energy_above_hull_meV_per_atom": 0, "magnetic_order": "none"}, "notes_on_the_results": {"notes": ["Aligned by the mean electrostatic potential, HSE06's valence-band top lies 0.29 eV below r²SCAN's, and its conduction-band bottom 0.33 eV above r²SCAN's, whose gap is 2.42 eV with the supercell's settings. These values leave out spin–orbit coupling, which narrows the ground state's gap by 0.05 eV. Unless it is said below, a deep level stays put while those edges move, so its depth changes by that edge's shift.", "The level (0/−2) takes more than one electron at once (negative U), and there the charge −1 lies 0.71 eV higher with its hole self-trapped (and its self-interaction taken out).", "At a charge of −2, it has 1 Ta at 1.93 Å, 1 Sn at 2.13 Å and 1 O at 2.28 Å, and one O atom has moved 1.1 Å away from it. At a charge of 0, it has 2 Sn at 1.89 to 2.24 Å.", "From its element at 0 K, whatever else that would form, it costs 2.55 eV less.", "At a charge of +1, r²SCAN's own state would be stable. It is left out, since this method can't put a further hole's energy on the same footing as the trapped first one's, so the defect may well turn positive.", "These further numbers aren't settled. A state at a charge of +2 isn't counted, since this method can't put a further, loosely held hole on the same footing as the trapped first one. If it is counted, then by r²SCAN's own states, at +2, +1, 0, −1 and −2, without the trapped one, (+2/0) lies 0.58 eV above the valence-band top. The distortion that traps the hole costs 1.49 eV, so that its light would peak at 0.67 eV.", "With the Fermi level at the valence-band top, the formation energy is 4.42 eV at a charge of −1. By these runs that charge is never stable.", "O₂ is taken as no richer than at 1000 K and 1 bar, and all else is at 0 K. With the Fermi level less than 0.39 eV below the conduction-band bottom its energy is below zero, so it would form until it had pushed the Fermi level back.", "The remaining notes are on the crystal's structure and ground state.", "The crystal's relaxation began in space group Cc with 18 atoms in the primitive cell, and ended within 0.03 Å of the higher symmetry of space group C2/c."]}, "run_times": {"this_property": ["Our DFT code, r²SCAN single point (18 atoms, 36 k-points): 8 s on 4 vCPUs (AMD EPYC).", "Our DFT code, HSE06 single point with band energies (18 atoms, 36 k-points, bands at 3 k-points): 67 s on 16 vCPUs (AMD EPYC).", "Our DFT code, r²SCAN single point with band energies (18 atoms, 100 k-points, bands at 4 k-points): 13 s on 4 vCPUs (AMD EPYC).", "Our DFT code, r²SCAN DFPT Γ-point phonons, permittivity and Born charges with their ground state (18 atoms, 72 k-points, further k-points of its own for the field's response): 49 s on 16 vCPUs (AMD EPYC).", "pydefect, finite-size charge corrections, 26 runs: 2 to 5 s each on 4 vCPUs (AMD EPYC), summing to 75 s.", "Its runs, timed or not, include those on the perfect crystal, and any on an element, but not those behind its hull of competing phases."]}}